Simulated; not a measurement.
{"formula": "Ba4P2Se", "space_group": "I4_1/amd", "property": "Bader charges", "method": {"name": "r²SCAN+rVV10, with Bader's analysis of the density", "program": "our DFT code", "known_error": "In our tests on over 100 crystals, our DFT code's and VASP's mean charges of an element differed by 0.01 e in the median, and by about 0.3 e at most, in perchlorates, where our DFT code's match a calculation with all the electrons."}, "notes": ["A Bader charge is not an oxidation state: in a salt it's usually smaller, and in an alloy it also counts how the atoms share the space.", "Our own script averages the atoms' charges, and gives any maximum of the density on a bond between two like atoms of a non-metal or metalloid to those atoms."], "caution": "The crystal's structure or ground state is in some doubt; see the notes after the results.", "structure": {"origin_choice": 2, "cell": {"a": 10.159, "c": 10.471}, "sites": [["Ba", "16h", 0, 0.0616, 0.7106], ["P", "8c", 0, 0, 0], ["Se", "4b", 0, 0.25, 0.375]], "relaxed_in": "r²SCAN+rVV10", "starting_structure": "a calculated one from the Alexandria database"}, "values": {"mean_charges_e": {"Ba": 1.31, "P": -1.86, "Se": -1.49}, "mean_basin_volumes_Å3": {"Ba": 33.0, "P": 44.2, "Se": 49.9}}, "ground_state": {"method": "r²SCAN+rVV10", "program": "our DFT code", "energy_above_hull_meV_per_atom": 86, "magnetic_order": "none"}, "notes_on_the_results": {"notes": ["The remaining notes are on the crystal's structure and ground state.", "At its size, the gap in r²SCAN+rVV10 is typically 20 to 40% too narrow, by our tests, and can be under half the real one."]}, "run_times": {"this_property": ["Our DFT code, r²SCAN+rVV10 single point with Bader charges (14 atoms, 72 k-points): 36 s on 4 vCPUs (AMD EPYC)."]}}